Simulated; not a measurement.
{"formula": "ZrZnIn", "space_group": "Amm2", "property": "relaxed structure and formation energy", "method": {"name": "r²SCAN", "program": "dft", "known_error": "On alloys and other crystals with few anions or none in our tests, it missed measured formation enthalpies by 0.05 eV per atom and volumes by 1.5% on average. Its competing phases and elements may have used any of our builds. Put on one zero, their energies agreed within 0.13 meV per atom in nine of ten, but about one magnetic run in fifty ended in another state."}, "notes": ["A learned potential took the relaxation's first steps, and DFT finished it. No distortion of lower symmetry was looked for, except any that an order of spins or orbitals brings, so the crystal may be unstable against one.", "In our tests the cohesive energies of 22 transition metals missed by 0.4 eV per atom on average, and a compound carries its elements' errors in proportion.", "The states at the Fermi level are averaged over about 0.1 eV.", "A label such as Zr1 counts that element's sites, in the structure's order.", "The formation energy is relative to ω-Zr (lower in r²SCAN than its usual form), hcp Zn and tetragonal In."], "values": {"formation_energy_eV_per_atom": -0.352, "energy_above_hull_meV_per_atom": 43, "cohesive_energy_eV_per_atom": 3.54, "band_gap_eV": 0.0, "states_at_fermi_level_per_eV_per_atom": 0.43, "unenhanced_sommerfeld_coefficient_mJ_per_K2_per_mol_of_atoms": 1.01, "density_g_per_cm3": 7.63, "volume_Å3_per_atom": 19.68, "magnetic_order": "none", "dimensions_of_bonding": 3, "is_polar": true, "nearest_neighbours_Å": {"Zn–In": 2.85, "Zr–Zn": 2.87, "Zr–In": 2.98}, "neighbours": {"Zr1": "6 Zn (2 at 2.87 and 4 at 3.00 Å), 4 In (2 at 2.98 and 2 at 3.07 Å) and 2 Zr at 3.19 Å [cuboctahedron]", "Zr2": "4 Zn (2 at 2.97 and 2 at 3.14 Å), 6 In (4 at 3.01 and 2 at 3.04 Å) and 2 Zr at 3.19 Å [cuboctahedron]", "Zn1": "4 Zr (2 at 2.87 and 2 at 2.97 Å), 6 In (4 at 2.99 and 2 at 3.26 Å) and 2 Zn at 3.09 Å [cuboctahedron]", "Zn2": "4 In (2 at 2.85 and 2 at 3.02 Å), 6 Zr (4 at 3.00 and 2 at 3.14 Å) and 2 Zn at 3.09 Å [cuboctahedron]", "In1": "4 Zr (2 at 2.98 and 2 at 3.04 Å), 6 Zn (4 at 2.99 and 2 at 3.02 Å) and 2 In at 3.16 Å [cuboctahedron]", "In2": "4 Zn (2 at 2.85 and 2 at 3.26 Å), 6 Zr (4 at 3.01 and 2 at 3.07 Å) and 2 In at 3.16 Å [cuboctahedron]"}, "lowest_mixture_of_other_formulas": [{"formula": "Zr2Zn3In3", "space_group": "Pmmm", "share_of_atoms": 0.444, "formation_energy_eV_per_atom": -0.371, "structure_is_by_analogy": true}, {"formula": "Zr2Zn2In", "space_group": "Cmmm", "share_of_atoms": 0.417, "formation_energy_eV_per_atom": -0.413, "structure_is_from": "OQMD"}, {"formula": "Zr2In3", "space_group": "P4/m", "share_of_atoms": 0.139, "formation_energy_eV_per_atom": -0.42, "structure_is_from": "Alexandria"}], "energy_above_that_mixture_meV_per_atom": 43}, "structure": {"cell": {"a": 4.356, "b": 4.11, "c": 13.188}, "sites": [["Zr", "2a", 0, 0, 0], ["Zr", "2a", 0, 0, 0.3151], ["Zn", "2a", 0, 0, 0.6523], ["Zn", "2b", 0.5, 0, 0.4861], ["In", "2b", 0.5, 0, 0.1541], ["In", "2b", 0.5, 0, 0.8361]], "relaxed_in": "r²SCAN", "before_relaxation": {"source": "a calculated one from the Alexandria database", "space_group": "Amm2", "cell": {"a": 4.38, "b": 4.144, "c": 13.263}, "sites": [["Zr", "2a", 0, 0, 0], ["Zr", "2a", 0, 0, 0.3163], ["Zn", "2a", 0, 0, 0.653], ["Zn", "2b", 0.5, 0, 0.4864], ["In", "2b", 0.5, 0, 0.1546], ["In", "2b", 0.5, 0, 0.8362]]}}, "notes_on_the_results": {"notes": ["The hull is built from a list of measured and predicted phases of these elements, in the same method. Most of those were relaxed by a learned potential and then loosely by DFT, which in a few left the potential's cell as it was. Where a further search of such a phase's structure and magnetic order ended lower and lowers the hull, that result counts.", "Another structure of this formula, one from OQMD in space group Cmmm, lies 15 meV per atom below the crystal. That structure has a formation energy of −0.367 eV per atom and 19.6 Å³ per atom, and is listed with 6 atoms in its primitive cell. On its own mesh of k-points, that structure's gap is zero in r²SCAN.", "No lower state came from starting with parallel or opposed spins. The first, coarse run had moments, which died in the relaxation."]}, "run_times": {"relaxation_and_ground_state": ["The learned potential PET-MAD, first guess at the structure, which DFT may not use (6 atoms): 17 s on 4 vCPUs (AMD EPYC).", "r²SCAN single point, 12 runs: from 8 s (6 atoms, 270 k-points, light settings) to 27 s (6 atoms, 270 k-points, spin-polarised, light settings) on 4 vCPUs, summing to 3.6 min.", "r²SCAN relaxation, 2 runs (6 atoms, 336 k-points, spin-polarised, 5 steps): 15 to 16 s each on 16 vCPUs (AMD EPYC).", "r²SCAN single point with band energies (6 atoms, 400 k-points, bands at 302 k-points): 13 s on 16 vCPUs (Intel Xeon).", "Together these used 27 vCPU-minutes."]}}